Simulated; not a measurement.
{"material": "amorphous Si₀.₆Sr₀.₄O₀.₉₇N₀.₄₂ on 4H-SiC", "family": "amorphous insulators on GaN and silicon carbide", "design": {"channel": "4H-SiC", "host": "Si", "guest": "Sr", "share": 0.4, "nitrogen": 0.3}, "what": "one cell of amorphous Si₀.₆Sr₀.₄O₀.₉₇N₀.₄₂", "formula": "Sr19N20O47Si29", "method": "Quenched from the melt with the learned potential PET-MAD, which also gave the vibrations, and relaxed with its cell in r²SCAN (our DFT code). The gap with vibrations is from one snapshot, so its difference from the gap at rest is noisy. A gap is at Γ. It passes over one filled level for every 20 anions, and up to as many empty ones that are spread over fewer than ten atoms. The optical permittivity is from r²SCAN in VASP.", "check_against_measurements": {"summary": "Barriers for holes were compared with 18 photoemission values from three groups, mostly of simple oxides on GaN. A change of insulator within one group's values was 0.63 eV off, against 1.03 eV for predicting no change, but among the metal oxides alone it was hardly better than predicting no change. Barriers for electrons failed the same check (1.6 eV off, no better than no change), and oxynitrides, the interface's own dipole and the other properties are unchecked.", "properties": {"barrier for holes": {"bar": "missed, with an error in a change of 0.63 eV, where 0.5 was allowed and predicting no change gives 1.03", "least_change_taken_as_resolved": "0.65 eV"}}, "failed": {"barrier for electrons": "an error in a change of 1.63 eV, against a bar of 0.50 and 1.60 for predicting no change"}}, "known_limit": "Against 12 measured cases on GaN and SiC, ten of this method's conduction edges were within about 0.8 eV, as often high as low. MgO's was about 3 eV too low, and that of an oxide of Al and Ti 1.5 eV too high. So a change in the barrier for electrons between insulators was no better than predicting none.", "caveats": ["By our own rule, a cell is partly crystallised if its cations' strongest Bragg peak is over half a perfect crystal's. Glassy ones have 0.15 to 0.4 of it, and some lie between.", "The hybrid's gaps of these glasses can miss those of real films by about 2 eV either way. Silica's is 9.9 eV against a measured 8.9 (Afanas'ev and Stesmans, 2000), and MgO's barriers on GaN are 2.3 eV for holes and 0.1 for electrons, against a measured 1.2 and 2.8 (Supardan and colleagues, 2019)."], "quench_ps": 13.8, "partly_crystallised": false, "density_g_cm3": 3.467, "optical_permittivity_zz": 2.978, "gap_ev": {"r2scan": 3.597, "hse06": 4.469, "dielectric_dependent_pbe0": 5.925, "dielectric_dependent_pbe0_with_vibrations": 5.716}, "cations": {"Si": {"anions_around": 3.966, "median_bond_angstrom": 1.669}, "Sr": {"anions_around": 6.421, "median_bond_angstrom": 2.623}}, "largest_force_left_ev_angstrom": 0.284, "structure_from_learned_potential": {"lattice_angstrom": [[11.938, 0.0, 0.0], [0.0, 11.938, 0.0], [0.0, 0.0, 11.938]], "sites_fractional": [["N", 0.2975, 0.589, 0.2839], ["O", 0.9428, 0.9014, 0.2262], ["O", 0.759, 0.7349, 0.6825], ["N", 0.509, 0.2492, 0.3823], ["Si", 0.0716, 0.0948, 0.6396], ["Si", 0.4102, 0.8056, 0.7245], ["Si", 0.6411, 0.805, 0.6444], ["Si", 0.8327, 0.4724, 0.713], ["N", 0.128, 0.6662, 0.6584], ["Sr", 0.0053, 0.5827, 0.4421], ["O", 0.1501, 0.9088, 0.1087], ["Si", 0.2023, 0.2834, 0.0035], ["Sr", 0.4474, 0.7134, 0.1761], ["O", 0.467, 0.121, 0.1876], ["Si", 0.4081, 0.4006, 0.9081], ["Sr", 0.7411, 0.1097, 0.4471], ["Si", 0.096, 0.5336, 0.0041], ["O", 0.8788, 0.5095, 0.2961], ["O", 0.0934, 0.5043, 0.257], ["Si", 0.1306, 0.0804, 0.8786], ["O", 0.8405, 0.715, 0.2087], ["Si", 0.5727, 0.0179, 0.1818], ["O", 0.247, 0.2451, 0.1257], ["Si", 0.4773, 0.1223, 0.3285], ["O", 0.2315, 0.9907, 0.9068], ["O", 0.9632, 0.8246, 0.786], ["Si", 0.0685, 0.5669, 0.7369], ["Sr", 0.897, 0.0081, 0.0615], ["O", 0.3815, 0.2571, 0.5736], ["O", 0.7412, 0.5311, 0.1049], ["N", 0.3597, 0.9413, 0.704], ["O", 0.0612, 0.2302, 0.6183], ["O", 0.4404, 0.0061, 0.924], ["Si", 0.9597, 0.7732, 0.1733], ["O", 0.4488, 0.4666, 0.0159], ["O", 0.5186, 0.904, 0.1331], ["N", 0.9687, 0.1231, 0.2721], ["O", 0.3472, 0.8033, 0.8572], ["O", 0.4857, 0.4051, 0.8009], ["Si", 0.1655, 0.8622, 0.2344], ["Sr", 0.951, 0.8257, 0.5825], ["Sr", 0.6929, 0.4357, 0.2816], ["Sr", 0.8547, 0.6836, 0.89], ["Sr", 0.1397, 0.2718, 0.3047], ["N", 0.0728, 0.5816, 0.8772], ["O", 0.22, 0.7501, 0.4679], ["O", 0.8097, 0.9773, 0.8556], ["N", 0.5501, 0.8129, 0.7474], ["Si", 0.376, 0.2623, 0.4375], ["O", 0.3243, 0.9342, 0.4653], ["Sr", 0.4248, 0.3307, 0.1777], ["Si", 0.9832, 0.9943, 0.326], ["Sr", 0.3203, 0.0191, 0.0975], ["O", 0.4508, 0.5423, 0.4603], ["N", 0.5792, 0.0196, 0.33], ["O", 0.837, 0.2112, 0.1063], ["O", 0.2427, 0.5432, 0.51], ["O", 0.6451, 0.1806, 0.6131], ["Si", 0.4735, 0.6674, 0.5174], ["Si", 0.3217, 0.5091, 0.3999], ["O", 0.0209, 0.0, 0.8947], ["Sr", 0.2509, 0.292, 0.7135], ["O", 0.9742, 0.5241, 0.0771], ["Si", 0.7279, 0.6617, 0.1402], ["O", 0.7029, 0.7347, 0.0286], ["O", 0.9715, 0.336, 0.1957], ["N", 0.301, 0.8371, 0.2602], ["O", 0.1819, 0.6109, 0.0797], ["Sr", 0.493, 0.0383, 0.5841], ["O", 0.0069, 0.3945, 0.488], ["N", 0.1058, 0.1958, 0.949], ["N", 0.7307, 0.5016, 0.6226], ["Si", 0.7383, 0.6349, 0.5801], ["Si", 0.2293, 0.025, 0.426], ["O", 0.9336, 0.568, 0.695], ["O", 0.6269, 0.3019, 0.117], ["Si", 0.2402, 0.6655, 0.577], ["O", 0.8921, 0.347, 0.6863], ["N", 0.3765, 0.6977, 0.6251], ["O", 0.8111, 0.471, 0.8462], ["O", 0.7911, 0.2653, 0.3208], ["Si", 0.3511, 0.9495, 0.8433], ["Si", 0.0107, 0.355, 0.6127], ["Sr", 0.7015, 0.8138, 0.3729], ["Si", 0.9676, 0.4736, 0.207], ["Si", 0.1748, 0.6141, 0.2213], ["Si", 0.9305, 0.9543, 0.7978], ["N", 0.3078, 0.3099, 0.9118], ["N", 0.128, 0.9644, 0.337], ["N", 0.3109, 0.3712, 0.3763], ["Sr", 0.9302, 0.3334, 0.9631], ["Si", 0.7005, 0.2002, 0.0633], ["O", 0.7273, 0.2369, 0.9325], ["N", 0.9539, 0.0293, 0.6772], ["Si", 0.3204, 0.8149, 0.3965], ["N", 0.6742, 0.0643, 0.0944], ["N", 0.6091, 0.6934, 0.5462], ["O", 0.1314, 0.4027, 0.0152], ["O", 0.9611, 0.7835, 0.0395], ["N", 0.3241, 0.1307, 0.3811], ["Si", 0.8865, 0.2282, 0.2362], ["Sr", 0.6477, 0.4381, 0.957], ["O", 0.9008, 0.9597, 0.428], ["O", 0.0954, 0.431, 0.6964], ["O", 0.6713, 0.9133, 0.5681], ["Sr", 0.6146, 0.9035, 0.9413], ["O", 0.6336, 0.6668, 0.2396], ["O", 0.1483, 0.061, 0.5314], ["Sr", 0.1348, 0.7955, 0.9268], ["Sr", 0.5609, 0.361, 0.6046], ["Sr", 0.7743, 0.1564, 0.7501], ["O", 0.8287, 0.6775, 0.4871], ["O", 0.444, 0.7566, 0.4143], ["O", 0.1594, 0.1016, 0.7459], ["N", 0.085, 0.7323, 0.2428]]}, "structure_after_r2scan": {"lattice_angstrom": [[11.872, -0.346, 0.193], [-0.346, 12.001, -0.072], [0.193, -0.072, 11.818]], "sites_fractional": [["N", 0.2834, 0.5836, 0.2737], ["O", 0.9322, 0.8809, 0.2316], ["O", 0.7791, 0.7416, 0.6663], ["N", 0.5057, 0.2612, 0.3703], ["Si", 0.0682, 0.1017, 0.6312], ["Si", 0.4393, 0.8014, 0.7359], ["Si", 0.6619, 0.8114, 0.6477], ["Si", 0.8335, 0.4864, 0.6886], ["N", 0.1675, 0.6595, 0.7167], ["Sr", 0.9781, 0.5588, 0.4456], ["O", 0.1802, 0.8924, 0.1135], ["Si", 0.2035, 0.3036, 0.9975], ["Sr", 0.4497, 0.7308, 0.2288], ["O", 0.4585, 0.1344, 0.1689], ["Si", 0.4246, 0.4378, 0.9034], ["Sr", 0.797, 0.1145, 0.5242], ["Si", 0.0569, 0.508, 0.0042], ["O", 0.8588, 0.4755, 0.3091], ["O", 0.0724, 0.4969, 0.2627], ["Si", 0.1466, 0.0703, 0.8547], ["O", 0.849, 0.6803, 0.2031], ["Si", 0.5462, 0.018, 0.1682], ["O", 0.2398, 0.2761, 0.1244], ["Si", 0.4651, 0.1362, 0.3106], ["O", 0.2256, 0.9665, 0.8823], ["O", 0.9888, 0.8406, 0.7755], ["Si", 0.0714, 0.5607, 0.7498], ["Sr", 0.8856, 0.9826, 0.0573], ["O", 0.3838, 0.2629, 0.5706], ["O", 0.6587, 0.5438, 0.1901], ["N", 0.3993, 0.9313, 0.7002], ["O", 0.0515, 0.2327, 0.6674], ["O", 0.4352, 0.039, 0.9076], ["Si", 0.9614, 0.7589, 0.1712], ["O", 0.4886, 0.4897, 0.0083], ["O", 0.474, 0.9106, 0.1188], ["N", 0.9843, 0.1018, 0.2384], ["O", 0.3728, 0.8099, 0.8684], ["O", 0.4864, 0.4202, 0.7854], ["Si", 0.1756, 0.8525, 0.2429], ["Sr", 0.9887, 0.8333, 0.5644], ["Sr", 0.6841, 0.3746, 0.3062], ["Sr", 0.8585, 0.6959, 0.8657], ["Sr", 0.1366, 0.2828, 0.3157], ["N", 0.0307, 0.5678, 0.8855], ["O", 0.2208, 0.7672, 0.5209], ["O", 0.8085, 0.9508, 0.8526], ["N", 0.5786, 0.8043, 0.7631], ["Si", 0.3759, 0.276, 0.4346], ["O", 0.2969, 0.9655, 0.4875], ["Sr", 0.4229, 0.3646, 0.1733], ["Si", 0.985, 0.9867, 0.3144], ["Sr", 0.2953, 0.0582, 0.076], ["O", 0.4467, 0.5846, 0.433], ["N", 0.5472, 0.0248, 0.3169], ["O", 0.842, 0.1872, 0.0968], ["O", 0.243, 0.5586, 0.5156], ["O", 0.6354, 0.17, 0.6367], ["Si", 0.4813, 0.6887, 0.5199], ["Si", 0.3162, 0.525, 0.3982], ["O", 0.0104, 0.0362, 0.8803], ["Sr", 0.2642, 0.2972, 0.7299], ["O", 0.9396, 0.4947, 0.0866], ["Si", 0.7185, 0.6633, 0.155], ["O", 0.7188, 0.6729, 0.0165], ["O", 0.9682, 0.3163, 0.2092], ["N", 0.2969, 0.8322, 0.3002], ["O", 0.1545, 0.5816, 0.0756], ["Sr", 0.4974, 0.0391, 0.5448], ["O", 0.0304, 0.369, 0.4913], ["N", 0.1707, 0.1876, 0.9214], ["N", 0.7544, 0.513, 0.5778], ["Si", 0.7508, 0.6507, 0.5546], ["Si", 0.2177, 0.0438, 0.4159], ["O", 0.953, 0.5716, 0.6731], ["O", 0.6476, 0.2911, 0.1174], ["Si", 0.2549, 0.6653, 0.6068], ["O", 0.8882, 0.3598, 0.6768], ["N", 0.3969, 0.6908, 0.642], ["O", 0.783, 0.4971, 0.8137], ["O", 0.799, 0.2115, 0.329], ["Si", 0.3615, 0.9503, 0.8358], ["Si", 0.0176, 0.3534, 0.6226], ["Sr", 0.7278, 0.8543, 0.3724], ["Si", 0.9491, 0.4484, 0.2155], ["Si", 0.1601, 0.6024, 0.2163], ["Si", 0.9303, 0.9584, 0.7863], ["N", 0.3007, 0.3785, 0.9205], ["N", 0.1237, 0.9574, 0.3381], ["N", 0.315, 0.3863, 0.3826], ["Sr", 0.936, 0.2571, 0.8899], ["Si", 0.7057, 0.1856, 0.0561], ["O", 0.7323, 0.2174, 0.9221], ["N", 0.9483, 0.0272, 0.6599], ["Si", 0.3114, 0.8386, 0.4368], ["N", 0.6587, 0.0496, 0.0776], ["N", 0.6217, 0.7094, 0.5375], ["O", 0.0865, 0.3757, 0.9949], ["O", 0.9665, 0.7821, 0.0371], ["N", 0.3156, 0.1468, 0.3655], ["Si", 0.8907, 0.198, 0.2288], ["Sr", 0.6868, 0.4585, 0.9922], ["O", 0.9027, 0.9689, 0.4252], ["O", 0.1016, 0.4308, 0.7053], ["O", 0.6829, 0.9287, 0.5818], ["Sr", 0.5987, 0.8368, 0.9775], ["O", 0.6523, 0.7701, 0.2032], ["O", 0.1269, 0.1069, 0.5036], ["Sr", 0.1501, 0.7674, 0.9251], ["Sr", 0.5774, 0.3511, 0.6193], ["Sr", 0.6327, 0.0693, 0.8101], ["O", 0.8445, 0.704, 0.4643], ["O", 0.4437, 0.8031, 0.4544], ["O", 0.1704, 0.0797, 0.7167], ["N", 0.0849, 0.7245, 0.2402]]}, "run_times": ["r²SCAN and HSE06 on the channel's crystal in our DFT code (8 atoms): 8 s on 16 vCPUs (Intel Xeon).", "melt, quench and vibrations of the glass with PET-MAD, 6 runs (115 atoms): 3,086 to 3,284 s each on 4 vCPUs (AMD EPYC).", "r²SCAN relaxation of the glass in our DFT code, 6 runs (115 atoms): 226 to 850 s each on 16 vCPUs (AMD EPYC, Intel Xeon).", "levels of the glass in our DFT code, once with HSE06 and twice with dielectric-dependent PBE0, 6 runs (115 atoms): 249 to 459 s each on 16 vCPUs (AMD EPYC, Intel Xeon).", "melt and quench of the insulator on the channel with PET-MAD, 10 runs (286 atoms): 946 to 1,832 s each on 16 vCPUs (AMD EPYC, Intel Xeon).", "r²SCAN relaxation of the stack in our DFT code, 10 runs (382 atoms): 162 to 600 s each on 16 vCPUs (AMD EPYC, Intel Xeon)."]}